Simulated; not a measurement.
{"formula": "Cu2V3(P5TeO20)(PO4)", "space_group": "P1", "property": "Bader charges", "method": {"name": "r²SCAN+U (U = 1 eV on V), with Bader's analysis of the density", "program": "our DFT code", "known_error": "In our tests on over 100 crystals, our DFT code's and VASP's mean charges of an element differed by 0.01 e in the median, and by about 0.3 e at most, in perchlorates, where our DFT code's match a calculation with all the electrons."}, "notes": ["Sites are numbered by element in the order of the structure's list, and are given only where an element's atoms differ by 0.05 e or more.", "A Bader charge is not an oxidation state: in a salt it's usually smaller, and in an alloy it also counts how the atoms share the space.", "Our own script averages the atoms' charges, and gives any maximum of the density on a bond between two like atoms of a non-metal or metalloid to those atoms.", "The values leave out spin–orbit coupling.", "The remaining notes are on the crystal's structure and ground state.", "r²SCAN binds monovalent Cu in oxides too weakly against divalent Cu and the metal, by about 0.1 eV for each Cu atom in our test against measurement. So it makes Cu₂O unstable against CuO and Cu, though the real one is stable.", "r²SCAN+U can choose the wrong magnetic order, or give one to a crystal that really has none.", "With a U, an order of the d orbitals can distort a crystal far more than it really does."], "caution": "The crystal's structure or ground state is in some doubt; see the notes after the results.", "values": {"mean_charges_e": {"Cu": 1.24, "V": 2.2, "P": 3.89, "O": -1.46, "Te": 2.59}, "charges_of_unlike_sites_e": {"V1": 2.32, "V2": 2.12, "V3": 2.14, "O1": -1.41, "O2": -1.48, "O3": -1.48, "O4": -1.44, "O5": -1.44, "O6": -1.45, "O7": -1.45, "O8": -1.52, "O9": -1.42, "O10": -1.49, "O11": -1.44, "O12": -1.39, "O13": -1.49, "O14": -1.46, "O15": -1.43, "O16": -1.5, "O17": -1.47, "O18": -1.44, "O19": -1.45, "O20": -1.48, "O21": -1.42, "O22": -1.5, "O23": -1.5, "O24": -1.46}, "mean_basin_volumes_Å3": {"Cu": 11.5, "V": 7.5, "P": 2.8, "O": 14.7, "Te": 14.8}}, "structure": {"cell": {"a": 8.363, "b": 8.368, "c": 8.422, "alpha": 117.81, "beta": 118.77, "gamma": 91.29}, "sites": [["Cu", "1a", 0, 0, 0], ["Cu", "1a", 0.4949, 0.4356, 0.9914], ["V", "1a", 0.139, 0.7688, 0.6829], ["V", "1a", 0.3401, 0.5864, 0.2589], ["V", "1a", 0.8407, 0.0876, 0.2868], ["P", "1a", 0.0643, 0.1746, 0.7818], ["P", "1a", 0.2405, 0.3923, 0.5032], ["P", "1a", 0.408, 0.9152, 0.1807], ["P", "1a", 0.5502, 0.9416, 0.7701], ["P", "1a", 0.7379, 0.4824, 0.4593], ["P", "1a", 0.9403, 0.6651, 0.1973], ["O", "1a", 0.0136, 0.644, 0.3895], ["O", "1a", 0.0853, 0.6255, 0.1343], ["O", "1a", 0.088, 0.1938, 0.3412], ["O", "1a", 0.1213, 0.9967, 0.6958], ["O", "1a", 0.1892, 0.5327, 0.6528], ["O", "1a", 0.2197, 0.9088, 0.9981], ["O", "1a", 0.2503, 0.351, 0.9591], ["O", "1a", 0.2929, 0.4503, 0.3866], ["O", "1a", 0.3947, 0.8543, 0.7784], ["O", "1a", 0.4021, 0.7193, 0.1428], ["O", "1a", 0.41, 0.0521, 0.3868], ["O", "1a", 0.4235, 0.3707, 0.6798], ["O", "1a", 0.5209, 0.8126, 0.5523], ["O", "1a", 0.5377, 0.1383, 0.8002], ["O", "1a", 0.5756, 0.5135, 0.2913], ["O", "1a", 0.5836, 0.9988, 0.202], ["O", "1a", 0.6582, 0.4338, 0.5679], ["O", "1a", 0.7404, 0.504, 0.0153], ["O", "1a", 0.7471, 0.9708, 0.9605], ["O", "1a", 0.7969, 0.3287, 0.3336], ["O", "1a", 0.9015, 0.6755, 0.6392], ["O", "1a", 0.9086, 0.8535, 0.2394], ["O", "1a", 0.9339, 0.1985, 0.5971], ["O", "1a", 0.9599, 0.1579, 0.8838], ["Te", "1a", 0.6317, 0.2648, 0.6778]], "relaxed_in": "r²SCAN+U (U = 1 eV on V)", "starting_structure": "a calculated one from the Materials Project"}, "ground_state": {"method": "r²SCAN+U", "program": "our DFT code", "energy_above_hull_meV_per_atom": 41, "magnetic_order": "ferrimagnetic"}, "notes_on_the_results": {"notes": ["The remaining notes are on the crystal's structure and ground state.", "The crystal's relaxation moved far from the starting structure.", "The crystal's relaxation began in space group R3 with 36 atoms in the primitive cell, and didn't keep that symmetry.", "The ground state's band edges weren't searched for again with spin–orbit coupling, so its gap with that may be too wide.", "The crystal has moments on Cu, which has no U, and in our tests on such compounds so narrow a gap in r²SCAN+U was typically a seventh of HSE06's."]}, "run_times": {"this_property": ["Our DFT code, r²SCAN+U single point with Bader charges (36 atoms, 6×6×6 k-mesh, spin-polarised): 8.6 min on 16 vCPUs (AMD EPYC)."]}}